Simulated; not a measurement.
{"formula": "C12H26Cl2N6O12Pd", "space_group": "P-1", "property": "Bader charges", "method": {"name": "r²SCAN+rVV10, with Bader's analysis of the density", "program": "our DFT code", "known_error": "In our tests on over 100 crystals, our DFT code's and VASP's mean charges of an element differed by 0.01 e in the median, and by about 0.3 e at most, in perchlorates, where our DFT code's match a calculation with all the electrons."}, "notes": ["Sites are numbered by element in the order of the structure's list, and are given only where an element's atoms differ by 0.05 e or more.", "A Bader charge is not an oxidation state: in a salt it's usually smaller, and in an alloy it also counts how the atoms share the space.", "Our own script averages the atoms' charges, and gives any maximum of the density on a bond between two like atoms of a non-metal or metalloid to those atoms.", "The remaining notes are on the crystal's structure and ground state.", "In a crystal of molecules, the gap in r²SCAN+rVV10 was typically 35 to 45% narrower than by G₀W₀ in our tests."], "values": {"mean_charges_e": {"N": -0.55, "H": 0.14, "Pd": 0.74, "C": 0.23, "O": -0.86, "Cl": 3.3}, "charges_of_unlike_sites_e": {"N1": -1.07, "N2": -1.06, "N3": 0.47, "H1": 0.47, "H2": 0.11, "H3": 0.08, "H4": 0.08, "H5": 0.06, "H6": 0.09, "H7": 0.09, "H8": 0.46, "H9": 0.04, "H10": 0.07, "H11": 0.06, "H12": 0.07, "H13": 0.09, "C1": 0.31, "C2": 0.3, "C3": 0.23, "C4": 0.29, "C5": 0.31, "C6": -0.04, "O1": -1.04, "O2": -1.06, "O3": -1.07, "O4": -1.05, "O5": -0.47, "O6": -0.49}, "mean_basin_volumes_Å3": {"N": 8.3, "H": 5.5, "Pd": 17.4, "C": 7.7, "O": 15.6, "Cl": 5.3}}, "structure": {"cell": {"a": 8.021, "b": 8.288, "c": 9.151, "alpha": 66.85, "beta": 68.17, "gamma": 69.98}, "sites": [["N", "2i", 0.024, 0.7304, 0.1267], ["N", "2i", 0.2807, 0.9322, 0.9117], ["N", "2i", 0.3583, 0.3005, 0.794], ["H", "2i", 0.0058, 0.3225, 0.9428], ["H", "2i", 0.0587, 0.261, 0.6305], ["H", "2i", 0.0747, 0.4601, 0.6502], ["H", "2i", 0.2513, 0.5065, 0.1561], ["H", "2i", 0.2503, 0.6927, 0.2087], ["H", "2i", 0.2995, 0.7017, 0.8578], ["H", "2i", 0.3159, 0.986, 0.6611], ["H", "2i", 0.3292, 0.9628, 0.9841], ["H", "2i", 0.3757, 0.4556, 0.4753], ["H", "2i", 0.3784, 0.2654, 0.4303], ["H", "2i", 0.4813, 0.6845, 0.9349], ["H", "2i", 0.4393, 0.7382, 0.5013], ["H", "2i", 0.5115, 0.9864, 0.7101], ["Pd", "1a", 0, 0, 0], ["C", "2i", 0.0965, 0.3134, 0.7033], ["C", "2i", 0.2225, 0.6533, 0.1207], ["C", "2i", 0.302, 0.232, 0.689], ["C", "2i", 0.3332, 0.7334, 0.947], ["C", "2i", 0.3607, 0.0269, 0.7378], ["C", "2i", 0.4126, 0.3088, 0.5115], ["O", "2i", 0.0812, 0.3274, 0.117], ["O", "2i", 0.1053, 0.8488, 0.6478], ["O", "2i", 0.1428, 0.226, 0.3749], ["O", "2i", 0.2037, 0.0162, 0.235], ["O", "2i", 0.3179, 0.4626, 0.7696], ["O", "2i", 0.4437, 0.1901, 0.8919], ["Cl", "2i", 0.0794, 0.1785, 0.2712]], "relaxed_in": "r²SCAN+rVV10", "starting_structure": "a measured one from the Crystallography Open Database"}, "ground_state": {"method": "r²SCAN+rVV10", "program": "our DFT code", "energy_above_hull_meV_per_atom": 561, "magnetic_order": "none"}, "notes_on_the_results": {"notes": ["The remaining notes are on the crystal's structure and ground state.", "Its volume ends 7% smaller than in the measured structure from which it began. The calculation leaves out thermal and zero-point expansion."]}, "run_times": {"this_property": ["Our DFT code, r²SCAN+rVV10 single point with Bader charges (59 atoms, 80 k-points): 35 s on 16 vCPUs (AMD EPYC)."]}}